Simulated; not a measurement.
{"series": "Capture at the (0/-1) level of As_Ga in zinc-blende GaAs, alone and with a neighbouring defect", "what_changes": "the neighbour", "about": "These values are gathered from the members' own records, and the series may have further members that aren't given here. A pair of members is compared in the methods that have both. The methods disagree on it if two put it in opposite orders, each by more than any stated margin, and it's otherwise too close to tell if one is within that margin. Signs are counted likewise. A percentage is null where the mean size is within the margin. Agreement between methods doesn't show that they're right.", "quantities": [{"quantity": "the level above the valence band, in eV", "methods_and_checks": ["DFT, in supercells of 120 to 224 sites, with the screened hybrid HSE06, r²SCAN with 1/ε∞ of exact exchange (DD-r²SCAN), the middle-range hybrid HISS and plain r²SCAN. Each has its own band edges and its own curves, along the line between the two charges' minima. A small v is a vacancy. HSE06's levels passed their lab check, missing 55 measured ones, mostly in Si, Ge and GaN, by 0.13 eV on average (10% of the gap), while HISS's and r²SCAN's failed it. HSE06's differences within a host missed by 0.14 eV, nearly their own mean size, its only three in oxides were about 0.4 eV too shallow, and no gate oxide or silicon nitride was checked."], "members": [{"member": "As_Ga–v_Ga", "HSE06": 0.31, "DD-r²SCAN": 0.34, "HISS": 0.5}, {"member": "As_Ga–H_i", "note": "0 is never the stable charge.", "HSE06": 1.08, "DD-r²SCAN": 1.07, "HISS": 1.28, "r²SCAN": 0.85}, {"member": "As_Ga–Be_Ga", "HSE06": 1.08, "HISS": 1.3, "r²SCAN": 0.82}, {"member": "As_Ga–C_As", "HSE06": 1.02, "DD-r²SCAN": 1.0, "HISS": 1.24}, {"member": "As_Ga–O_As", "note": "0 is never the stable charge. Its own record has further notes.", "HSE06": 1.14, "DD-r²SCAN": 1.12, "HISS": 1.28, "r²SCAN": 0.94}, {"member": "As_Ga–Mg_Ga", "HSE06": 1.06, "HISS": 1.27, "r²SCAN": 0.8}, {"member": "As_Ga–Cu_Ga", "HISS": 1.23, "r²SCAN": 0.75}, {"member": "As_Ga–Zn_Ga", "HSE06": 1.08, "DD-r²SCAN": 1.06, "HISS": 1.3, "r²SCAN": 0.83}]}, {"quantity": "the mean of the two charges' relaxation energies, in eV", "methods_and_checks": ["DFT, in supercells of 120 to 224 sites, with the screened hybrid HSE06, r²SCAN with 1/ε∞ of exact exchange (DD-r²SCAN), the middle-range hybrid HISS and plain r²SCAN. Each has its own band edges and its own curves, along the line between the two charges' minima. A small v is a vacancy. These missed their lab check: 20 in HSE06, mostly in GaN, were too large by 0.17 eV on average (53% of their mean), as an offset and not a factor, though changes within a host were good to 28%."], "members": [{"member": "As_Ga–v_Ga", "note": "HSE06's and DD-r²SCAN's rest on an extended curve."}, {"member": "As_Ga–H_i", "note": "0 is never the stable charge."}, {"member": "As_Ga–Be_Ga"}, {"member": "As_Ga–C_As"}, {"member": "As_Ga–O_As", "note": "0 is never the stable charge. Its own record has further notes. HSE06's, DD-r²SCAN's, HISS's and r²SCAN's rest on an extended curve."}, {"member": "As_Ga–Mg_Ga"}, {"member": "As_Ga–Cu_Ga"}, {"member": "As_Ga–Zn_Ga"}]}, {"quantity": "the classical barrier to capturing an electron, in eV, where the level is in the gap and the curves give one under 2.5", "methods_and_checks": ["DFT, in supercells of 120 to 224 sites, with the screened hybrid HSE06, r²SCAN with 1/ε∞ of exact exchange (DD-r²SCAN), the middle-range hybrid HISS and plain r²SCAN. Each has its own band edges and its own curves, along the line between the two charges' minima. A small v is a vacancy. These missed their lab check: half of 16 in HSE06 were 0.12 to 2.3 eV where the measured activation energy is under 0.09, so a high one doesn't show that the real capture is slow."], "members": [{"member": "As_Ga–v_Ga", "note": "HSE06's, DD-r²SCAN's, HISS's and r²SCAN's rest on an extended curve."}, {"member": "As_Ga–H_i", "note": "0 is never the stable charge.", "HSE06": 0.06, "DD-r²SCAN": 0.07, "r²SCAN": 0.0}, {"member": "As_Ga–Be_Ga", "HSE06": 0.05, "DD-r²SCAN": 0.07, "r²SCAN": 0.0}, {"member": "As_Ga–C_As", "HSE06": 0.06, "r²SCAN": 0.01}, {"member": "As_Ga–O_As", "note": "0 is never the stable charge. Its own record has further notes. HSE06's, DD-r²SCAN's, HISS's and r²SCAN's rest on an extended curve."}, {"member": "As_Ga–Mg_Ga", "HSE06": 0.05, "r²SCAN": 0.0}, {"member": "As_Ga–Cu_Ga", "HSE06": 0.05, "r²SCAN": 0.01}, {"member": "As_Ga–Zn_Ga", "HSE06": 0.04, "DD-r²SCAN": 0.06, "r²SCAN": 0.0}]}, {"quantity": "the classical barrier to capturing a hole, in eV, where the level is in the gap and the curves give one under 2.5", "methods_and_checks": ["DFT, in supercells of 120 to 224 sites, with the screened hybrid HSE06, r²SCAN with 1/ε∞ of exact exchange (DD-r²SCAN), the middle-range hybrid HISS and plain r²SCAN. Each has its own band edges and its own curves, along the line between the two charges' minima. A small v is a vacancy. These missed their lab check: half of 16 in HSE06 were 0.12 to 2.3 eV where the measured activation energy is under 0.09, so a high one doesn't show that the real capture is slow."], "members": [{"member": "As_Ga–v_Ga", "note": "HSE06's, DD-r²SCAN's and r²SCAN's rest on an extended curve.", "r²SCAN": 0.07}, {"member": "As_Ga–H_i", "note": "0 is never the stable charge. HSE06's is over 2.5."}, {"member": "As_Ga–Be_Ga", "note": "HSE06's is over 2.5."}, {"member": "As_Ga–C_As", "note": "HSE06's and DD-r²SCAN's rest on an extended curve."}, {"member": "As_Ga–O_As", "note": "0 is never the stable charge. Its own record has further notes. HSE06's is 0.4 to 0.6, by where the extension begins. r²SCAN's rests on an extended curve."}, {"member": "As_Ga–Mg_Ga", "note": "HSE06's, DD-r²SCAN's and r²SCAN's rest on an extended curve."}, {"member": "As_Ga–Cu_Ga", "note": "HSE06's, DD-r²SCAN's, HISS's and r²SCAN's rest on an extended curve."}, {"member": "As_Ga–Zn_Ga", "note": "DD-r²SCAN's and r²SCAN's rest on an extended curve."}]}]}